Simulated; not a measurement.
{"formula": "CuInSe2", "space_group": "P3m1", "property": "phonon spectrum", "method": {"name": "harmonic phonons by finite displacements in r²SCAN+rVV10", "program": "The DFT code for the forces and phonopy 4.13 for the dynamical matrices, with our own scripts for the force constants, their interpolation and the sums", "known_error": "In our tests on crystals that r²SCAN makes metals without moments, the entropy at 298 K was typically 2% from the measured one and at worst 13% too low (13 crystals), the highest optical frequency at Γ, without any longitudinal shift, typically 4% and at worst 14% (14), and the zone's boundary wasn't tested. Those tests had phonopy's usual interpolation, and not this one, which hasn't been tested against measurement. It's least sure for the softest sound waves, which it can make too stiff or too soft, and so for the displacements, above all in layers, chains or molecules."}, "notes": ["The force constants are from frozen waves at 4 distinct wavevectors, on a superlattice that is at least 8 Å across. The softest waves were calculated again with more k-points.", "The electrons are smeared by 0.15 eV, which weakens any anomaly that comes from the Fermi surface.", "On a superlattice under 10 Å across the displacements may be off by 5% or more, since it has few of the long waves on which they rest.", "The sums over the modes are given whether or not the crystal survives to each temperature, and leave out anharmonicity, thermal expansion and the electrons' part.", "The k-points can move a metal's low modes far: in our tests a denser mesh raised one by half in one metal, and made a large imaginary one real in another.", "An instability that the Fermi surface causes between the calculated wavevectors could be missed, as could a weak one to a uniform strain.", "The Debye temperature is that of a Debye spectrum with the same mean frequency, and can lie far from the usual one, which rests on the sound waves.", "The remaining notes are on the crystal's structure and ground state.", "r²SCAN+rVV10 puts Cu's and Ag's filled d levels too high, so such a compound's gap is typically 0.6 to 1.1 eV too narrow, and can close."], "caution": "Some of these results are doubtful; see the notes after them.", "structure": {"cell": {"a": 4.074, "c": 6.74}, "sites": [["Cu", "1a", 0, 0, 0], ["In", "1b", "1/3", "2/3", 0.4433], ["Se", "1a", 0, 0, 0.6289], ["Se", "1b", "1/3", "2/3", 0.0683]], "relaxed_in": "r²SCAN+rVV10", "starting_structure": "a calculated one from the Alexandria database"}, "values": {"has_imaginary_modes": false, "highest_frequency_cm-1": 251, "optical_frequencies_at_gamma_cm-1": [32, 32, 105, 169, 169, 184, 188, 188, 235], "frequencies_at_zone_boundary_cm-1": {"A": [25, 25, 31, 31, 90, 91, 163, 169, 169, 188, 188, 251], "M": [40, 53, 59, 71, 112, 141, 172, 173, 189, 192, 201, 236], "L": [45, 52, 53, 58, 114, 144, 172, 176, 188, 194, 201, 234]}, "dispersion_cm-1": {"(ζ, 0, 0)": {"ζ = 0": [0, 0, 0, 32, 32, 105, 169, 169, 184, 188, 188, 235], "ζ = 1/8*": [17, 20, 38, 46, 55, 105, 169, 170, 184, 189, 190, 235], "ζ = 1/4*": [34, 34, 47, 76, 88, 111, 169, 171, 187, 191, 194, 235], "ζ = 3/8*": [39, 49, 52, 78, 107, 131, 171, 172, 189, 192, 199, 235], "ζ = 1/2": [40, 53, 59, 71, 112, 141, 172, 173, 189, 192, 201, 236]}, "(ζ, ζ, 0)": {"ζ = 0": [0, 0, 0, 32, 32, 105, 169, 169, 184, 188, 188, 235], "ζ = 1/6*": [38, 46, 57, 78, 92, 115, 168, 174, 187, 189, 198, 235], "ζ = 1/4*": [51, 64, 68, 81, 103, 135, 165, 181, 182, 187, 207, 235], "ζ = 1/3*": [58, 61, 74, 92, 103, 144, 164, 174, 186, 186, 211, 234], "ζ = 1/2": [40, 53, 59, 71, 112, 141, 172, 173, 189, 192, 201, 236]}, "(0, 0, ζ)": {"ζ = 0": [0, 0, 0, 32, 32, 105, 169, 169, 184, 188, 188, 235], "ζ = 1/8*": [9, 9, 28, 32, 32, 105, 169, 169, 181, 188, 188, 238], "ζ = 1/4*": [17, 17, 32, 32, 54, 103, 169, 169, 173, 188, 188, 244], "ζ = 3/8*": [23, 23, 32, 32, 75, 99, 166, 169, 169, 188, 188, 249], "ζ = 1/2": [25, 25, 31, 31, 90, 91, 163, 169, 169, 188, 188, 251]}}, "density_of_states": {"bin_width_cm-1": 20, "percent_of_modes": [0, 4, 19, 10, 3, 8, 3, 2, 17, 20, 5, 7, 1]}, "mean_frequency_cm-1": 133, "mean_frequency_by_element_cm-1": {"Cu": 115, "In": 118, "Se": 149}, "debye_temperature_of_the_mean_frequency_K": 255, "widest_gap_cm-1": 20, "branch_groups": [{"branches": 6, "range_cm-1": [0, 146], "kinetic_energy_percent": {"Cu": 37, "Se": 32, "In": 31}}, {"branches": 5, "range_cm-1": [161, 211], "kinetic_energy_percent": {"Se": 70, "Cu": 16, "In": 14}}, {"branches": 1, "range_cm-1": [231, 251], "kinetic_energy_percent": {"Se": 56, "In": 44}}], "zero_point_energy_meV_per_atom": 24.7, "vibrational_free_energy_meV_per_atom": {"50 K": 23, "100 K": 17, "200 K": -8, "298 K": -45, "600 K": -201, "1000 K": -469}, "vibrational_entropy_J_per_K_mol_atoms": {"50 K": 6.9, "100 K": 16.8, "200 K": 31.2, "298 K": 40.5, "600 K": 57.6, "1000 K": 70.3}, "isochoric_heat_capacity_J_per_K_mol_atoms": {"50 K": 10.3, "100 K": 18.1, "200 K": 22.8, "298 K": 23.9, "600 K": 24.7, "1000 K": 24.8}, "isochoric_specific_heat_at_298_K_J_per_g_K": 0.285, "mean_on_site_force_constant_N_per_m": {"Cu": 61, "In": 128, "Se": 122}, "rms_displacement_along_one_axis_at_298_K_Å": {"Cu": 0.149, "In": 0.12, "Se": 0.117}, "rms_displacement_along_one_axis_at_0_K_Å": {"Cu": 0.056, "In": 0.043, "Se": 0.045}, "rms_displacement_by_axis_at_298_K_Å": {"Cu": {"c": 0.155, "perpendicular to c": 0.145}, "In": {"c": 0.117, "perpendicular to c": 0.122}, "Se": {"c": 0.111, "perpendicular to c": 0.12}}}, "measured": ["Measured on CuInSe2 (chalcopyrite, I-42d): Debye temperature 221.9 K.", "Measured on CuInSe2 (chalcopyrite, I-42d): Debye temperature 218 K.", "Measured on CuInSe2 (I-42d): Debye temperature 222 K.", "Measured on CuInSe2 (I-42d): highest zone-centre phonon 212 cm⁻¹ (unpolarised far-infrared reflectivity).", "Measured on CuInSe2 (I-42d): standard entropy 158.2 J/(mol K) (298.15 K, adiabatic calorimetry).", "Measured on CuInSe2 (I-42d): standard entropy 163 J/(mol K), or 40.8 J/(K·mol of atoms) (298 K, EMF).", "Measured on CuInSe2 (I-42d): standard entropy 158.2 J/(mol K), or 39.55 J/(K·mol of atoms) (298.15 K, adiabatic calorimetry)."], "ground_state": {"method": "r²SCAN+rVV10", "program": "dft", "energy_above_hull_meV_per_atom": 67, "magnetic_order": "none"}, "notes_on_the_results": {"notes": ["For the interpolation, each force constant is shared among its pair's periodic images, with weights that fall as the seventh power of their distance, and the shares are then adjusted to meet Born and Huang's conditions of rotational invariance and zero stress. That leaves the modes at the superlattice's own wavevectors as they were calculated.", "The zone's boundary is listed only where a wave doubles the cell. The softest mode there has 47% of its kinetic energy on Se, 27% on In and 26% on Cu, and moves the atoms mostly perpendicular to c.", "It's calculated as a metal, without LO–TO splitting, so if the real crystal has a gap, the top of each band of modes may be too low.", "The dispersion's lines are in the reciprocal axes of the conventional cell, and run from Γ up to the wave that doubles the primitive cell. A point with * is interpolated, which is least sure for the lowest branches, and can make a real mode imaginary, or an imaginary one real. On a superlattice under 10 Å across, a low mode with * can be off by half or more, as one was in our test of HfVGe.", "The remaining notes are on the crystal's structure and ground state.", "The crystal lies 67 meV per atom above another structure of this formula, a measured one (COD 1563481) in space group I-42d."]}, "run_times": {"this_property": ["r²SCAN+rVV10 single point (4 atoms, 1,920 k-points): 36 s on 4 vCPUs (AMD EPYC).", "r²SCAN+rVV10 single point, 33 runs: from 26 s (4 atoms, 1,920 k-points) to 86 s (4 atoms, 3,240 k-points) on 16 vCPUs, summing to 28 min.", "phonopy, phonon spectrum and thermal properties from given force constants (4 atoms): 1 s on 4 vCPUs (Intel Xeon).", "phonopy, phonon spectrum and thermal properties from given force constants (4 atoms): 1 s on 1 vCPU (Intel Xeon).", "phonopy, phonon density of states from given force constants (4 atoms): 1 s on 1 vCPU (Intel Xeon).", "phonopy, phonon dispersion from given force constants (4 atoms): 1 s on 1 vCPU (Intel Xeon).", "Together these used 7.4 vCPU-hours."]}}